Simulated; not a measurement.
{"formula": "AgBi2SbTe4", "space_group": "P2/m", "property": "Bader charges", "method": {"name": "r²SCAN+rVV10, with Bader's analysis of the density", "program": "our DFT code", "known_error": "In our tests on over 100 crystals, our DFT code's and VASP's mean charges of an element differed by 0.01 e in the median, and by about 0.3 e at most, in perchlorates, where our DFT code's match a calculation with all the electrons."}, "notes": ["Sites are numbered by element in the order of the structure's list, and are given only where an element's atoms differ by 0.05 e or more.", "A Bader charge is not an oxidation state: in a salt it's usually smaller, and in an alloy it also counts how the atoms share the space.", "Our own script averages the atoms' charges, and gives any maximum of the density on a bond between two like atoms of a non-metal or metalloid to those atoms.", "Electrons between the atoms, as in an electride, count as an atom's unless the density has a maximum there.", "The values leave out spin–orbit coupling."], "caution": "The crystal's structure or ground state is in some doubt; see the notes after the results.", "values": {"mean_charges_e": {"Ag": 0.2, "Bi": 0.57, "Sb": 0.35, "Te": -0.42}, "charges_of_unlike_sites_e": {"Bi1": 0.45, "Bi2": 0.69}, "mean_basin_volumes_Å3": {"Ag": 22.0, "Bi": 28.7, "Sb": 27.4, "Te": 34.2}}, "structure": {"cell": {"a": 7.647, "b": 4.333, "c": 7.742, "beta": 108.35}, "sites": [["Ag", "1a", 0, 0, 0], ["Bi", "1f", 0, 0.5, 0.5], ["Bi", "1g", 0.5, 0, 0.5], ["Sb", "1e", 0.5, 0.5, 0], ["Te", "2m", 0.2486, 0, 0.7613], ["Te", "2n", 0.2414, 0.5, 0.2361]], "relaxed_in": "r²SCAN+rVV10", "starting_structure": "a calculated one from the Alexandria database"}, "ground_state": {"method": "r²SCAN+rVV10", "program": "our DFT code", "energy_above_hull_meV_per_atom": 103, "magnetic_order": "none"}, "notes_on_the_results": {"notes": ["The remaining notes are on the crystal's structure and ground state.", "Spin–orbit coupling takes the ground state's density of states at the Fermi level from 0.50 to 0.30 per eV per atom. So large a change may come from a sharp peak, and is then unreliable."]}, "run_times": {"this_property": ["Our DFT code, r²SCAN+rVV10 single point with Bader charges (8 atoms, 378 k-points): 11 s on 16 vCPUs (AMD EPYC)."]}}